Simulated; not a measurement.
{"formula": "K10PbHf3Mo12O48", "space_group": "R-3", "property": "band gap", "method": {"name": "HSE06, without phonons or spin–orbit coupling, but for the values that name the coupling", "program": "dft"}, "notes": ["The change that spin–orbit coupling makes to the gap is from HSE06 made self-consistent with it.", "Coordinates of k are in the reciprocal axes of the conventional cell."], "structure": {"cell": {"a": 10.66, "c": 38.06}, "sites": [["K", "6c", 0, 0, 0.1185], ["K", "6c", 0, 0, 0.348], ["K", "18f", 0.0208, 0.4016, 0.2525], ["Pb", "3a", 0, 0, 0], ["Hf", "3b", 0, 0, 0.5], ["Hf", "6c", 0, 0, 0.251], ["Mo", "18f", 0.0121, 0.3707, 0.3695], ["Mo", "18f", 0.0277, 0.6054, 0.863], ["O", "18f", 0.0101, 0.3064, 0.6575], ["O", "18f", 0.0198, 0.7648, 0.153], ["O", "18f", 0.0078, 0.8366, 0.9538], ["O", "18f", 0.0265, 0.7493, 0.8833], ["O", "18f", 0.0302, 0.2296, 0.3877], ["O", "18f", 0.0668, 0.1805, 0.4686], ["O", "18f", 0.062, 0.1791, 0.7184], ["O", "18f", 0.0771, 0.1825, 0.2189]], "relaxed_in": "r²SCAN", "starting_structure": "a calculated one from the Materials Project"}, "values": {"band_gap_eV": 4.06, "gap_type": "direct", "valence_top_at": "zone-boundary point k = (0.5, 0, 0.5)", "conduction_bottom_at": "zone-boundary point k = (0.5, 0, 0.5)", "least_direct_gap_eV": 4.06, "band_gap_with_spin_orbit_eV": 4.03, "least_direct_gap_with_spin_orbit_eV": 4.03}, "ground_state": {"method": "r²SCAN", "program": "dft", "energy_above_hull_meV_per_atom": 12, "band_gap_eV": 3.21, "band_gap_with_spin_orbit_eV": 3.19, "magnetic_order": "none"}, "notes_on_the_results": {"notes": ["The valence bands are as high at Γ, to within 0.01 eV."], "on_the_method": {"known_error": "In our tests on 35 oxides of early transition metals to which it gave over 4 eV, HSE06's gap was always wider than the measured one, mostly an edge of absorption, by 1.0 eV on average."}}, "run_times": {"this_property": ["HSE06 single point with band energies, 2 runs (74 atoms, 4 k-points): 46 s (bands at 1 k-point) and 65 s (bands at 2 k-points) on 32 vCPUs (Intel Xeon).", "HSE06+SOC single point with band energies (74 atoms, 4 k-points, bands at 1 k-point): 5.6 min on 32 vCPUs (Intel Xeon).", "Together these used 4.0 vCPU-hours."]}}